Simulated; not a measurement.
{"material": "amorphous Zr₅₈Ta₃₆Ti₆ oxide", "family": "amorphous high-κ oxides", "design": {"base": "Zr", "second": "Ta", "second_percent": 36, "third": "Ti", "third_percent": 6, "fourth": null, "fourth_percent": 0, "nitrogen": 0}, "nominal_atomic_percent": {"O": 68.55, "Ta": 11.32, "Ti": 1.89, "Zr": 18.24}, "method": "One cell of this glass, which learned potentials quenched from the melt and DFT then relaxed. One cell's values scatter about the glass's. Springs kept the hot anions from pairing. So fast a quench leaves more disorder than a real glass has, and the composition may really crystallise or unmix. VASP then calculated the cells in r²SCAN+rVV10 at one k-point, without spin. A learned potential proposes how the ions follow a strain or a field, and directions in which it slides are pinned. That can leave one cell's modulus a fifth too high. The moduli are Voigt's averages, an upper bound. Neighbours are counted within 1.32 times the cation's usual distance to its three nearest anions, and their means are over the cations. The mean bond length averages each kind of bond's median. The formation energy is from the elements' crystals and molecules, with no correction. The electrons' responses are plain r²SCAN's. The spectrum is of independent electrons on a finer mesh, with the empty bands raised by HSE06's shift. Tauc's line is fitted where α is 30,000 to 200,000 per cm, and no gap is given where it ends well below the cells' lowest transitions. The index is at 633 nm, from ε∞ in a finite field, with that spectrum's dispersion.", "check_against_measurements": {"summary": "Against measurements on dense films and bulk glasses of oxides and oxynitrides, this method's mean error, and its root-mean-square error in a change, were: density 1% low and 5% (45 cases); Young's modulus 18% low and 21% (29 cases); index 1% high and 3% (34 cases); dielectric constant κ 3% low and 37% (76 cases); Tauc gap 13% low and 23% (31 cases, and 1 with no value). Over amorphous materials of all sorts, they were 1% high and 2% for 50 bond lengths, and 1% high and 13% for 53 coordination numbers. No formation energy or thermal conductivity was compared.", "properties": {"density": {"bar": "met", "least_change_taken_as_resolved": "12%"}, "Young's modulus": {"bar": "missed, with an error in a change of 21% (23% among films), against a bar of 11% and 64% for predicting no change", "least_change_taken_as_resolved": "26%"}, "refractive index": {"bar": "missed, with an error in a change of 4.1% among films, against a bar of 3.5% and 19% for predicting no change", "least_change_taken_as_resolved": "7%"}, "dielectric constant κ": {"bar": "missed, with an error in a change of 37% (45% among films), against a bar of 15% and 90% for predicting no change", "least_change_taken_as_resolved": "57%"}, "Tauc gap": {"bar": "missed, with an error in a change of 23%, against a bar of 9% and 39% for predicting no change", "least_change_taken_as_resolved": "26%"}, "mean bond length": {"bar": "missed, with an error in a change of 2.7% among films, against a bar of 2% and 22% for predicting no change", "least_change_taken_as_resolved": "4%"}, "mean coordination number": {"bar": "missed, with an error in a change of 13% (15% among films), against a bar of 10% and 69% for predicting no change", "least_change_taken_as_resolved": "17%"}}}, "known_limit": "In the comparison with measurements, five of nine films with much La or Zr had a calculated κ of 1.6 to 1.8 times the measured one, though two of LaLuO₃ had a third too little. So a rise in κ that comes from adding either may not be real.", "atoms_in_the_cell": {"O": 70, "Ta": 12, "Ti": 2, "Zr": 18}, "density_g_per_cm3": 6.462, "youngs_modulus_gpa": 126.311, "mean_coordination": 6.219, "mean_bond_length_angstrom": 2.054, "formation_energy_ev_per_atom": -3.373, "static_dielectric_constant": 21.754, "refractive_index": 2.184, "tauc_gap_ev": 4.621, "bulk_modulus_gpa": 111.315, "shear_modulus_gpa": 48.178, "electronic_dielectric_constant": 4.584, "hse06_gap_between_levels_at_gamma_ev": 4.362, "failures": [], "structure_from_the_learned_potential": {"cubic_cell_side_angstrom": 10.905, "positions_angstrom": {"O": [[10.332, 9.073, 4.665], [10.3, 5.326, 5.073], [7.86, 0.287, 4.6], [4.656, 6.769, 6.039], [5.796, 0.941, 6.752], [7.042, 4.562, 3.058], [10.629, 9.147, 9.636], [2.054, 10.606, 8.551], [8.889, 1.546, 6.983], [5.526, 6.815, 3.642], [0.356, 6.121, 0.346], [4.894, 9.494, 6.505], [0.058, 2.598, 9.441], [0.265, 0.58, 10.834], [1.713, 4.598, 7.532], [5.056, 2.488, 1.476], [3.906, 6.039, 8.338], [3.749, 6.026, 0.582], [7.365, 5.208, 5.653], [3.242, 0.877, 5.89], [7.551, 5.546, 0.376], [3.966, 2.6, 4.171], [3.912, 2.052, 8.064], [5.828, 10.396, 1.32], [2.467, 5.862, 4.424], [3.226, 8.67, 3.532], [4.789, 8.253, 1.426], [5.096, 10.705, 3.859], [9.229, 7.841, 1.177], [4.699, 9.455, 8.981], [9.843, 5.108, 2.508], [0.347, 7.06, 3.6], [6.963, 8.755, 4.905], [7.088, 1.988, 2.746], [7.66, 10.2, 7.179], [9.881, 4.057, 0.047], [9.16, 7.657, 6.958], [2.427, 8.381, 10.013], [2.953, 10.492, 1.334], [10.379, 0.884, 4.745], [9.103, 0.705, 9.447], [9.458, 6.27, 9.615], [7.802, 2.669, 10.785], [2.012, 7.582, 1.66], [1.896, 4.81, 2.045], [1.139, 6.606, 8.939], [0.913, 1.768, 6.958], [7.825, 8.903, 10.101], [10.476, 2.019, 1.929], [1.075, 3.362, 4.294], [2.948, 8.168, 7.328], [5.907, 7.311, 9.509], [4.461, 4.671, 2.584], [2.18, 4.467, 10.15], [8.419, 6.868, 4.262], [6.614, 7.584, 7.131], [8.605, 0.519, 1.14], [9.777, 4.318, 7.669], [2.286, 2.237, 1.132], [0.159, 9.815, 1.755], [7.014, 2.768, 8.234], [4.832, 3.912, 10.117], [0.853, 7.287, 6.381], [10.791, 10.065, 7.234], [8.855, 3.22, 4.628], [6.394, 0.387, 9.808], [6.217, 2.926, 5.14], [1.582, 0.252, 3.44], [4.035, 4.146, 6.503], [7.345, 5.276, 8.324]], "Ta": [[1.404, 0.678, 1.55], [2.096, 6.748, 10.772], [10.099, 7.243, 5.365], [4.815, 7.725, 7.867], [5.644, 3.264, 3.248], [6.158, 10.37, 5.333], [6.481, 6.899, 5.212], [4.565, 2.437, 5.98], [0.895, 5.084, 3.556], [9.766, 2.163, 0.06], [7.539, 0.874, 8.263], [9.39, 6.038, 0.751]], "Ti": [[8.576, 4.994, 3.942], [4.277, 9.768, 2.396]], "Zr": [[7.984, 7.252, 8.668], [1.146, 8.548, 8.309], [2.608, 6.166, 6.489], [1.16, 8.815, 3.13], [0.284, 0.753, 8.503], [6.628, 1.237, 0.861], [8.999, 1.614, 3.44], [9.588, 9.678, 0.25], [3.411, 4.011, 8.535], [5.871, 9.101, 10.578], [3.472, 3.888, 0.914], [8.234, 3.659, 6.777], [9.36, 10.435, 5.908], [3.829, 0.005, 7.712], [1.411, 1.589, 5.074], [0.123, 4.78, 9.148], [3.802, 6.71, 2.576], [6.806, 4.291, 9.916]]}}, "structure_relaxed_by_dft": {"cubic_cell_side_angstrom": 10.892, "positions_angstrom": {"O": [[10.326, 9.07, 4.647], [10.282, 5.319, 5.068], [7.856, 0.291, 4.615], [4.645, 6.767, 6.023], [5.8, 0.935, 6.765], [7.033, 4.552, 3.062], [10.6, 9.088, 9.642], [2.04, 10.608, 8.535], [8.93, 1.515, 7.014], [5.518, 6.8, 3.629], [0.35, 6.113, 0.349], [4.896, 9.477, 6.506], [0.056, 2.601, 9.429], [0.262, 0.575, 10.802], [1.695, 4.611, 7.52], [5.057, 2.486, 1.471], [3.891, 6.039, 8.33], [3.747, 6.018, 0.58], [7.374, 5.206, 5.648], [3.254, 0.859, 5.893], [7.537, 5.532, 0.386], [3.951, 2.583, 4.181], [3.922, 2.052, 8.049], [5.83, 10.379, 1.326], [2.461, 5.857, 4.403], [3.221, 8.671, 3.538], [4.771, 8.237, 1.431], [5.089, 10.706, 3.865], [9.224, 7.837, 1.19], [4.685, 9.425, 8.986], [9.834, 5.096, 2.507], [0.341, 7.048, 3.603], [6.944, 8.747, 4.874], [7.073, 1.975, 2.763], [7.64, 10.182, 7.166], [9.865, 4.062, 0.055], [9.158, 7.694, 6.945], [2.425, 8.387, 10.015], [2.958, 10.471, 1.325], [10.374, 0.88, 4.74], [9.087, 0.686, 9.466], [9.434, 6.267, 9.606], [7.797, 2.667, 10.767], [2.001, 7.573, 1.668], [1.896, 4.802, 2.022], [1.132, 6.611, 8.933], [0.94, 1.781, 6.933], [7.808, 8.892, 10.098], [10.493, 2.016, 1.922], [1.057, 3.355, 4.266], [2.944, 8.166, 7.319], [5.908, 7.29, 9.49], [4.443, 4.651, 2.594], [2.17, 4.466, 10.137], [8.407, 6.866, 4.256], [6.612, 7.564, 7.109], [8.604, 0.55, 1.17], [9.772, 4.315, 7.661], [2.289, 2.228, 1.091], [0.157, 9.828, 1.755], [7.014, 2.76, 8.213], [4.823, 3.903, 10.09], [0.855, 7.296, 6.371], [10.78, 10.048, 7.234], [8.844, 3.208, 4.625], [6.384, 0.382, 9.798], [6.206, 2.927, 5.155], [1.594, 0.252, 3.428], [4.009, 4.146, 6.497], [7.344, 5.28, 8.307]], "Ta": [[1.398, 0.674, 1.532], [2.092, 6.747, 10.76], [10.096, 7.236, 5.349], [4.813, 7.708, 7.851], [5.626, 3.251, 3.253], [6.161, 10.365, 5.336], [6.482, 6.896, 5.195], [4.56, 2.426, 5.999], [0.878, 5.077, 3.526], [9.755, 2.165, 0.067], [7.523, 0.867, 8.262], [9.369, 6.036, 0.752]], "Ti": [[8.56, 4.982, 3.941], [4.276, 9.759, 2.397]], "Zr": [[7.992, 7.276, 8.65], [1.138, 8.55, 8.293], [2.602, 6.164, 6.468], [1.162, 8.815, 3.13], [0.269, 0.787, 8.471], [6.619, 1.24, 0.866], [8.995, 1.595, 3.43], [9.567, 9.675, 0.246], [3.395, 4.013, 8.518], [5.847, 9.062, 10.587], [3.472, 3.88, 0.899], [8.236, 3.659, 6.759], [9.356, 10.412, 5.907], [3.833, 10.885, 7.726], [1.434, 1.589, 5.047], [0.123, 4.78, 9.147], [3.788, 6.685, 2.581], [6.797, 4.295, 9.893]]}}, "run_times": ["melt and quench on the learned potential PET-MAD-S 1.6, 6 runs (98 to 102 atoms): 4,295 to 6,892 s each on 4 vCPUs (AMD EPYC, Intel Xeon).", "r²SCAN+rVV10 relaxation in VASP, 6 runs (98 to 102 atoms): 314 to 1,309 s each on 16 vCPUs (AMD EPYC, Intel Xeon).", "r²SCAN response to a field in VASP, 4 runs (98 to 102 atoms): 1,410 to 4,029 s each on 16 vCPUs (AMD EPYC, Intel Xeon).", "r²SCAN+rVV10 force constants in VASP, 4 runs (98 to 102 atoms): 504 to 865 s each on 16 vCPUs (AMD EPYC, Intel Xeon).", "r²SCAN+rVV10 elastic constants in VASP, 6 runs (98 to 102 atoms): 874 to 1,567 s each on 16 vCPUs (AMD EPYC, Intel Xeon).", "HSE06 levels in VASP, 4 runs (98 to 102 atoms): 197 to 314 s each on 16 vCPUs (AMD EPYC, Intel Xeon).", "r²SCAN optical spectrum in VASP, 4 runs (98 to 102 atoms): 539 to 1,146 s each on 16 vCPUs (AMD EPYC, Intel Xeon)."]}